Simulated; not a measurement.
{"series": "recombinative desorption, as the cover of the other sites changes (reaction: H* + Cl* → HCl(g); crystal: Ge; face: (001)-2×1; at neighbouring atoms of two dimers in one row (Ge–H and Sn–Cl))", "what_changes": "the cover of the other sites", "about": "These values are gathered from the members' own records, and the series may have further members that aren't given here. A pair of members is compared in the methods that have both. The methods disagree on it if two put it in opposite orders, each by more than any stated margin, and it's otherwise too close to tell if one is within that margin. Signs are counted likewise. A percentage is null where the mean size is within the margin. Agreement between methods doesn't show that they're right.", "quantities": [{"quantity": "the largest rise on the whole way from the reactants to the products, any desorption included, in eV", "methods_and_checks": [{"for": ["H"], "about": "Plane-wave PAW DFT on slabs in the DFT code, with no zero-point terms. A learned potential proposed the structures, r²SCAN+rVV10 converged them, and any other method is a single point on those. This sort of step missed our check against measurements. Against 6 measured barriers to the desorption of H₂ from Si, Ge and diamond, and of HCl and HBr from Ge, with zero-point terms added and the lowest of our mechanisms for each, r²SCAN+rVV10 was off by 0.33 eV on average (15% of their mean size), and too high in 4. On the same structures the error was 0.34 eV (15%) in HSE06-D3(BJ), 0.43 eV (19%) in rev-vdW-DF2, 0.49 eV (21%) in RPBE. Of 8 differences over 0.3 eV between those cases, r²SCAN+rVV10 had the right sign in 8, and was off by 0.63 eV (39%) on average. Most of the references rest on desorption peaks with an assumed prefactor, and are uncertain by about 15%. The largest misses, on diamond, are each for one mechanism. RPBE has no dispersion term, so can put a state that dispersion binds, as it does a large adsorbed molecule, far too high. The methods' agreement is therefore also counted without it. A value “on a cluster” is a hybrid's on the slab, corrected to the named method on a cluster that is cut from it, and so isn't independent of that hybrid's."}, {"for": ["none"], "about": "Plane-wave PAW DFT on slabs in the DFT code, with no zero-point terms. A learned potential proposed the structures, r²SCAN+rVV10 converged them, and any other method is a single point on those. This sort of step missed our check against measurements. Against 6 measured barriers to the desorption of H₂ from Si, Ge and diamond, and of HCl and HBr from Ge, with zero-point terms added and the lowest of our mechanisms for each, r²SCAN+rVV10 was off by 0.33 eV on average (15% of their mean size), and too high in 4. On the same structures the error was 0.34 eV (15%) in HSE06-D3(BJ), 0.43 eV (19%) in rev-vdW-DF2, 0.49 eV (21%) in RPBE. Of 8 differences over 0.3 eV between those cases, r²SCAN+rVV10 had the right sign in 8, and was off by 0.63 eV (39%) on average. Most of the references rest on desorption peaks with an assumed prefactor, and are uncertain by about 15%. The largest misses, on diamond, are each for one mechanism. RPBE has no dispersion term, so can put a state that dispersion binds, as it does a large adsorbed molecule, far too high. The methods' agreement is therefore also counted without it."}], "members": [{"member": "H", "note": "No saddle was found.", "r²SCAN+rVV10": 2.15, "HSE06-D3(BJ)": 2.13, "rev-vdW-DF2": 1.69, "RPBE": 1.45, "ωB97M-V on a cluster": 2.25}, {"member": "none", "note": "Its own record lists a doubt.", "r²SCAN+rVV10": 1.66, "HSE06-D3(BJ)": 1.58, "rev-vdW-DF2": 1.31, "RPBE": 1.11}], "agreement": {"margin": 0.03, "all methods but RPBE and ωB97M-V on a cluster": {"on_each_member's_sign": {"agree": 2, "disagree": 0}, "on_each_pair's_order": {"agree": 1, "disagree": 0}}, "all methods": {"on_each_member's_sign": {"agree": 2, "disagree": 0}, "on_each_pair's_order": {"agree": 1, "disagree": 0}}, "HSE06-D3(BJ) against r²SCAN+rVV10": {"on_each_member's_sign": {"agree": 2, "disagree": 0}, "on_each_pair's_order": {"agree": 1, "disagree": 0}, "mean_difference": -0.05, "mean_absolute_difference_as_percent_of_the_mean_size": 2.6, "mean_absolute_difference_in_changes_between_members_as_percent_of_their_mean_size": 12.2}, "rev-vdW-DF2 against r²SCAN+rVV10": {"on_each_member's_sign": {"agree": 2, "disagree": 0}, "on_each_pair's_order": {"agree": 1, "disagree": 0}, "mean_difference": -0.405, "mean_absolute_difference_as_percent_of_the_mean_size": 21.3, "mean_absolute_difference_in_changes_between_members_as_percent_of_their_mean_size": 22.4}, "RPBE against r²SCAN+rVV10": {"on_each_member's_sign": {"agree": 2, "disagree": 0}, "on_each_pair's_order": {"agree": 1, "disagree": 0}, "mean_difference": -0.625, "mean_absolute_difference_as_percent_of_the_mean_size": 32.8, "mean_absolute_difference_in_changes_between_members_as_percent_of_their_mean_size": 30.6}}}, {"quantity": "the reaction energy, in eV", "methods_and_checks": [{"for": ["H"], "about": "Plane-wave PAW DFT on slabs in the DFT code, with no zero-point terms. A learned potential proposed the structures, r²SCAN+rVV10 converged them, and any other method is a single point on those. This sort of step missed our check against measurements. Against 6 measured barriers to the desorption of H₂ from Si, Ge and diamond, and of HCl and HBr from Ge, with zero-point terms added and the lowest of our mechanisms for each, r²SCAN+rVV10 was off by 0.33 eV on average (15% of their mean size), and too high in 4. On the same structures the error was 0.34 eV (15%) in HSE06-D3(BJ), 0.43 eV (19%) in rev-vdW-DF2, 0.49 eV (21%) in RPBE. Of 8 differences over 0.3 eV between those cases, r²SCAN+rVV10 had the right sign in 8, and was off by 0.63 eV (39%) on average. Most of the references rest on desorption peaks with an assumed prefactor, and are uncertain by about 15%. The largest misses, on diamond, are each for one mechanism. RPBE has no dispersion term, so can put a state that dispersion binds, as it does a large adsorbed molecule, far too high. The methods' agreement is therefore also counted without it. A value “on a cluster” is a hybrid's on the slab, corrected to the named method on a cluster that is cut from it, and so isn't independent of that hybrid's."}, {"for": ["none"], "about": "Plane-wave PAW DFT on slabs in the DFT code, with no zero-point terms. A learned potential proposed the structures, r²SCAN+rVV10 converged them, and any other method is a single point on those. This sort of step missed our check against measurements. Against 6 measured barriers to the desorption of H₂ from Si, Ge and diamond, and of HCl and HBr from Ge, with zero-point terms added and the lowest of our mechanisms for each, r²SCAN+rVV10 was off by 0.33 eV on average (15% of their mean size), and too high in 4. On the same structures the error was 0.34 eV (15%) in HSE06-D3(BJ), 0.43 eV (19%) in rev-vdW-DF2, 0.49 eV (21%) in RPBE. Of 8 differences over 0.3 eV between those cases, r²SCAN+rVV10 had the right sign in 8, and was off by 0.63 eV (39%) on average. Most of the references rest on desorption peaks with an assumed prefactor, and are uncertain by about 15%. The largest misses, on diamond, are each for one mechanism. RPBE has no dispersion term, so can put a state that dispersion binds, as it does a large adsorbed molecule, far too high. The methods' agreement is therefore also counted without it."}], "members": [{"member": "H", "r²SCAN+rVV10": 2.15, "HSE06-D3(BJ)": 2.13, "rev-vdW-DF2": 1.69, "RPBE": 1.45, "ωB97M-V on a cluster": 2.25}, {"member": "none", "note": "Its own record lists a doubt.", "r²SCAN+rVV10": 1.66, "HSE06-D3(BJ)": 1.58, "rev-vdW-DF2": 1.31, "RPBE": 1.03}], "agreement": {"margin": 0.03, "all methods but RPBE and ωB97M-V on a cluster": {"on_each_member's_sign": {"agree": 2, "disagree": 0}, "on_each_pair's_order": {"agree": 1, "disagree": 0}}, "all methods": {"on_each_member's_sign": {"agree": 2, "disagree": 0}, "on_each_pair's_order": {"agree": 1, "disagree": 0}}, "HSE06-D3(BJ) against r²SCAN+rVV10": {"on_each_member's_sign": {"agree": 2, "disagree": 0}, "on_each_pair's_order": {"agree": 1, "disagree": 0}, "mean_difference": -0.05, "mean_absolute_difference_as_percent_of_the_mean_size": 2.6, "mean_absolute_difference_in_changes_between_members_as_percent_of_their_mean_size": 12.2}, "rev-vdW-DF2 against r²SCAN+rVV10": {"on_each_member's_sign": {"agree": 2, "disagree": 0}, "on_each_pair's_order": {"agree": 1, "disagree": 0}, "mean_difference": -0.405, "mean_absolute_difference_as_percent_of_the_mean_size": 21.3, "mean_absolute_difference_in_changes_between_members_as_percent_of_their_mean_size": 22.4}, "RPBE against r²SCAN+rVV10": {"on_each_member's_sign": {"agree": 2, "disagree": 0}, "on_each_pair's_order": {"agree": 1, "disagree": 0}, "mean_difference": -0.665, "mean_absolute_difference_as_percent_of_the_mean_size": 34.9, "mean_absolute_difference_in_changes_between_members_as_percent_of_their_mean_size": 14.3}}}]}